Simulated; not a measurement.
{"formula": "ScPd6Cu", "space_group": "P4/mmm", "property": "plasma frequency and Fermi velocity", "method": {"name": "r²SCAN", "program": "The DFT code and BoltzTraP2 26.3.1", "known_error": "In our tests on 28 metals, its plasma frequencies missed the measured ones by 13% in the median and were mostly too high, most of all in the magnets Fe and FeSn, at 1.7 and 2.6 times the measured."}, "notes": ["BoltzTraP2 interpolated the bands from 2736 irreducible k-points. The sums over the Fermi surface are at 300 K, without spin–orbit coupling. The plasma frequency is Drude's, unscreened. All electrons are taken to have one mean free path λ, which isn't calculated. Correlations that make electrons heavier are left out."], "values": {"plasma_frequency_eV": 4.5, "rms_fermi_velocity_1e5_m_per_s": 3.69, "resistivity_times_mean_free_path_1e-16_ohm_m2": 10.9, "lowest_plasma_frequency_eV": 4.1, "highest_plasma_frequency_eV": 4.69, "resistivity_times_mean_free_path_along_best_axis_1e-16_ohm_m2": 10.4, "resistivity_times_mean_free_path_along_worst_axis_1e-16_ohm_m2": 12.1}, "structure": {"cell": {"a": 3.909, "c": 7.826}, "sites": [["Sc", "1a", 0, 0, 0], ["Pd", "1c", 0.5, 0.5, 0], ["Pd", "1d", 0.5, 0.5, 0.5], ["Pd", "4i", 0, 0.5, 0.2571], ["Cu", "1b", 0, 0, 0.5]], "relaxed_in": "r²SCAN", "starting_structure": "a calculated one from the Alexandria database"}, "ground_state": {"method": "r²SCAN", "program": "dft", "energy_above_hull_meV_per_atom": 33, "magnetic_order": "none"}, "notes_on_the_results": {"notes": ["The plasma frequency is 4.69 eV in the ab plane and 4.10 along c, with a root mean square of 4.50. On their own k-mesh, these sums have 0.85 states per eV and atom at the Fermi level.", "The resistivity times λ is 10.4 × 10⁻¹⁶ Ω m² in the ab plane and 12.1 along c, with a harmonic mean of 10.9."]}, "run_times": {"this_property": ["r²SCAN single point with band energies, 2 runs (8 atoms, 384 k-points): 19 s (bands at 72 k-points) and 30 s (bands at 168 k-points) on 4 vCPUs (Intel Xeon).", "r²SCAN single point with band energies, 10 runs (8 atoms, 384 k-points): from 6 s (bands at 405 k-points) to 26 s (bands at 912 k-points) on 16 vCPUs, summing to 2.6 min.", "BoltzTraP2, band interpolation and Boltzmann transport, 5 runs (8 atoms, 7 bands): from 6 s (72 irreducible k-points) to 55 s (2,736 irreducible k-points) on 4 vCPUs (Intel Xeon), summing to 87 s.", "Together these used 50 vCPU-minutes."]}}